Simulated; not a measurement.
{"material": "amorphous SiO₂/largely crystalline HfO₂ with an oxide layer of 50% Mg and 50% Po, at 10.9×10¹⁴ cations/cm²", "family": "thinner and thicker dipole layers between amorphous silica and largely crystalline hafnia", "design": {"dopant": "Mg", "codopant": "Po", "share": 50, "cations": 12}, "added_cations_1e14_per_cm2": {"Mg": 5.44, "Po": 5.44}, "method": "Learned potentials made this structure. NEP89 quenched the two films, and PET-MAD relaxed them, and then, with every mass set to 25 u, melted the middle of the stack at 5000 K, held it at 3200 K for 4.5 ps, cooled it to 1400 K in 9 ps and then to 100 K, and relaxed it. r²SCAN at 500 eV (PAW, Γ point, dipole correction) then relaxed it for up to 12 steps, towards 0.12 eV/Å. Atoms tagged 0 stayed where the potentials put them, and those tagged 2 moved as one body. The undoped stacks' and crystalline oxides' values were calculated beforehand in the DFT code, with the same PAW files. A threshold shift is the vacuum step of a blank, which is the same stack with a layer of HfO₂, less this stack's. The blank's layer has as many cations as this one. What HSE06 adds to the blank is taken from a blank with eight. No cell was tested for whether bonds still join the silica to the hafnia.", "check_against_measurements": "At this dose the method failed its check. With La, Al and Y, mean shifts from the blank were 0.37 V off, where predicting no shift gives 0.29, though the three came out in the measured order. From the stack with no layer, which wasn't the check's zero, they were 0.20 V off. The measured values were interpolated or scaled from other doses, and the other elements and quantities are unchecked at this one. Measured with Mg alone, in other stacks: −0.2 V (Ritzenthaler et al., ICICDT 2015) and −0.5 V (Sato et al., VLSI Symposium 2008), both at unknown doses. No measured shift was compared for Po.", "limits": "There is no silicon channel, gate metal or fixed charge, and the layer was put at the interface by hand. The potentials have no explicit long-range electrostatics. PET-MAD's energies favour large dipoles more than r²SCAN's do, so it probably exaggerates differences between layers. The slab's free faces can set its gap. The melt's height is fixed by an assumed volume for each oxide, which the added thickness mostly repeats.", "note": "This is one small glass. Its step scatters from glass to glass by 0.6 to 1.2 V, depending on the layer, so only the mean of many is a prediction. A state's shares are as the DFT code divides it among the atoms, and another division would give other shares.", "zero_of_the_shifts": "The blank only adds HfO₂ to HfO₂, which should shift nothing, yet its vacuum step lies 0.41 ± 0.05 V from that of the stack with no layer, for an unknown cause. So the zero of these shifts is unsure by about that much, and those from the blank were mostly more negative than the measured ones.", "threshold_shift_of_all_cells_V": {"mean": -0.661, "standard_error": 0.072, "cells": 127, "mean_from_the_stack_with_no_layer": -0.252}, "r2SCAN": {"vacuum_step_hafnia_less_silica_eV": -0.413, "slab_gap_eV": 2.783, "highest_filled_state_shares": {"Si": 0.0, "O": 0.95, "Hf": 0.05, "Mg": 0.0, "Po": 0.0}, "lowest_empty_state_shares": {"Si": 0.01, "O": 0.47, "Hf": 0.02, "Mg": 0.03, "Po": 0.47}, "threshold_shift_V": -1.111, "largest_force_left_eV_per_angstrom": 0.558, "dopants": {"Mg": {"effective_coordination_number": 4.03, "oxygen_bond_angstrom": 2.01, "share_of_its_oxygens_on_Si": 0.4, "share_of_its_oxygens_on_Hf": 0.45}, "Po": {"effective_coordination_number": 3.67, "oxygen_bond_angstrom": 2.092, "share_of_its_oxygens_on_Si": 0.1, "share_of_its_oxygens_on_Hf": 0.76}}, "Si_O_Si_bridges": 43, "oxygens_on_one_Si": 10, "O_O_bonds": 0}, "structure_from_the_learned_potentials": {"cell_angstrom": [10.5, 10.5, 30.0], "elements": "Si O O O O O O O O O Si Si O Si O O O O O Si O O Si Si Si O O Si O O O O O Si Si Si Si O O O Si O Si O O Si O Si O O O O O O O Si Si O O Si O Si Si O O Si O O O O O Si Hf Hf O Hf Hf O O O Hf O Hf O O O O O O O O O O O Hf Hf O O O O O O O O O O O Hf O O O Hf O Hf Hf O Hf O O Hf O Hf Hf O O Hf O O Hf O O Hf Hf O Hf O O O Hf O Hf O O Hf Mg Mg O O Po O Mg O O Po O Po O O O Po Po Mg O O O Mg O O O Po O O O Mg", "tags": "010010000000111110100001100110100011110101010110101010110010011000011110111212122212222222211122112221121221121212111212122211122111212111121221111111111111111111111111111111", "positions_angstrom": [[1.001, 0.464, 6.383], [0.572, 8.907, 9.987], [0.733, 9.462, 5.757], [10.414, 1.648, 6.042], [3.326, 7.934, 16.969], [9.079, 9.995, 8.721], [3.467, 5.588, 7.596], [7.79, 6.24, 5.395], [2.524, 7.428, 5.77], [0.857, 7.606, 7.708], [3.625, 1.691, 6.847], [9.263, 5.832, 5.978], [4.04, 0.847, 13.249], [2.254, 8.088, 15.709], [8.589, 1.588, 12.848], [3.944, 3.324, 12.144], [7.664, 6.688, 11.86], [1.061, 4.887, 7.945], [4.593, 5.528, 16.283], [0.24, 6.236, 8.338], [2.949, 3.075, 7.334], [9.174, 3.035, 8.075], [0.988, 7.881, 6.106], [8.26, 5.297, 11.459], [2.696, 3.609, 11.15], [4.939, 6.402, 5.447], [7.831, 2.153, 6.017], [1.206, 1.026, 11.664], [0.307, 6.192, 9.924], [4.55, 7.909, 7.527], [2.07, 2.156, 10.878], [6.599, 3.22, 8.075], [0.977, 0.293, 7.989], [2.572, 4.368, 8.208], [7.647, 2.455, 11.925], [0.084, 10.279, 9.267], [0.708, 5.908, 11.454], [7.171, 9.108, 10.608], [10.41, 6.859, 5.386], [4.606, 9.429, 9.957], [3.802, 6.824, 6.562], [7.789, 2.319, 10.303], [9.294, 2.764, 6.451], [8.145, 4.799, 9.87], [5.089, 1.95, 6.179], [5.572, 8.422, 10.816], [3.057, 4.225, 9.719], [7.906, 3.385, 9.052], [7.691, 8.982, 14.121], [3.947, 0.714, 8.081], [7.678, 4.036, 12.311], [9.305, 6.053, 7.602], [0.038, 0.825, 10.523], [6.349, 5.993, 7.557], [9.943, 8.998, 12.467], [4.611, 1.814, 12.073], [7.565, 9.588, 9.051], [6.233, 4.165, 5.62], [1.353, 7.301, 11.97], [6.339, 5.727, 5.951], [6.504, 0.295, 8.825], [4.934, 0.368, 9.307], [0.764, 8.795, 11.618], [2.498, 0.951, 5.935], [7.126, 8.416, 8.032], [6.422, 2.822, 6.488], [9.533, 4.225, 5.726], [9.83, 5.344, 12.07], [5.638, 7.114, 9.843], [1.785, 4.749, 11.859], [4.657, 1.421, 10.504], [5.906, 7.376, 8.262], [2.053, 3.878, 20.157], [7.509, 1.499, 18.153], [7.221, 7.678, 20.207], [8.856, 7.259, 24.186], [5.433, 0.666, 20.475], [1.853, 8.514, 22.601], [5.168, 9.092, 15.208], [1.856, 0.539, 22.796], [3.605, 9.926, 23.085], [5.355, 8.514, 22.603], [8.796, 4.035, 20.227], [0.108, 6.11, 24.609], [3.605, 3.303, 24.556], [8.856, 5.787, 22.8], [0.106, 8.549, 24.558], [5.354, 3.263, 22.6], [7.101, 3.302, 24.556], [7.105, 8.552, 24.561], [3.607, 0.863, 24.61], [8.69, 0.254, 19.049], [1.662, 8.175, 19.127], [5.635, 2.795, 17.902], [3.606, 4.674, 23.085], [0.106, 9.924, 23.088], [0.189, 4.203, 20.909], [3.176, 0.022, 18.071], [0.106, 3.301, 24.554], [7.104, 0.862, 24.614], [1.856, 3.264, 22.6], [5.839, 0.1, 18.624], [0.038, 9.752, 20.981], [3.606, 6.112, 24.612], [3.743, 4.569, 20.994], [8.855, 8.514, 22.603], [5.357, 0.538, 22.796], [7.538, 6.914, 18.483], [0.083, 1.393, 15.7], [5.354, 5.788, 22.797], [4.076, 2.132, 19.964], [7.105, 9.925, 23.09], [7.573, 0.061, 16.417], [1.857, 7.259, 24.183], [5.404, 3.855, 19.84], [6.746, 2.236, 20.095], [4.829, 9.423, 17.13], [8.854, 0.538, 22.801], [2.832, 7.045, 14.542], [5.356, 2.01, 24.183], [9.274, 8.178, 18.699], [8.855, 2.01, 24.185], [5.355, 7.26, 24.186], [7.104, 6.113, 24.61], [3.747, 9.906, 20.879], [6.302, 4.238, 16.487], [4.563, 6.731, 19.534], [0.106, 0.862, 24.61], [1.857, 2.011, 24.183], [6.985, 4.738, 20.936], [5.186, 3.274, 15.021], [3.457, 6.161, 18.151], [7.104, 4.675, 23.085], [1.72, 2.443, 18.765], [0.106, 4.675, 23.084], [7.443, 2.558, 16.125], [7.015, 10.089, 21.076], [2.364, 9.512, 14.952], [8.715, 9.271, 20.327], [1.858, 5.789, 22.793], [0.205, 6.875, 18.268], [3.602, 8.553, 24.555], [8.855, 3.264, 22.601], [3.654, 2.054, 17.833], [4.02, 9.283, 13.608], [5.551, 7.201, 21.098], [1.636, 5.58, 19.005], [9.992, 3.91, 14.928], [3.282, 5.012, 14.798], [0.805, 7.726, 16.36], [9.904, 2.239, 13.984], [1.008, 1.599, 13.147], [1.843, 5.055, 16.185], [1.924, 10.038, 19.795], [3.691, 4.169, 18.482], [9.412, 5.921, 15.063], [7.372, 5.635, 15.386], [2.456, 2.436, 16.118], [9.76, 5.543, 16.98], [0.54, 3.125, 16.771], [6.11, 1.374, 14.92], [1.999, 0.939, 14.774], [8.537, 7.741, 16.221], [4.689, 0.906, 16.323], [6.171, 1.974, 12.443], [8.114, 8.492, 12.284], [6.544, 5.114, 18.335], [1.863, 10.011, 11.901], [6.171, 7.922, 17.387], [9.076, 9.564, 15.461], [5.178, 8.355, 12.33], [8.847, 2.983, 18.556], [9.195, 5.758, 19.346], [6.605, 7.737, 15.384]]}, "structure_after_r2SCAN": {"cell_angstrom": [10.5, 10.5, 30.0], "elements": "Si O O O O O O O O O Si Si O Si O O O O O Si O O Si Si Si O O Si O O O O O Si Si Si Si O O O Si O Si O O Si O Si O O O O O O O Si Si O O Si O Si Si O O Si O O O O O Si Hf Hf O Hf Hf O O O Hf O Hf O O O O O O O O O O O Hf Hf O O O O O O O O O O O Hf O O O Hf O Hf Hf O Hf O O Hf O Hf Hf O O Hf O O Hf O O Hf Hf O Hf O O O Hf O Hf O O Hf Mg Mg O O Po O Mg O O Po O Po O O O Po Po Mg O O O Mg O O O Po O O O Mg", "tags": "010010000000111110100001100110100011110101010110101010110010011000011110111212122212222222211122112221121221121212111212122211122111212111121221111111111111111111111111111111", "positions_angstrom": [[1.001, 0.464, 6.383], [0.586, 8.912, 9.978], [0.733, 9.462, 5.757], [10.414, 1.648, 6.042], [3.495, 7.902, 16.793], [9.079, 9.995, 8.721], [3.467, 5.588, 7.596], [7.79, 6.24, 5.395], [2.524, 7.428, 5.77], [0.857, 7.606, 7.708], [3.625, 1.691, 6.847], [9.263, 5.832, 5.978], [4.082, 0.88, 13.163], [2.346, 8.045, 15.596], [8.596, 1.716, 12.948], [3.978, 3.374, 12.108], [7.664, 6.737, 11.784], [1.061, 4.887, 7.945], [4.736, 5.477, 16.134], [0.24, 6.236, 8.338], [2.949, 3.075, 7.334], [9.174, 3.035, 8.075], [0.988, 7.881, 6.106], [8.247, 5.333, 11.421], [2.689, 3.624, 11.166], [4.939, 6.402, 5.447], [7.831, 2.153, 6.017], [1.2, 1.002, 11.709], [0.276, 6.202, 9.922], [4.55, 7.909, 7.527], [2.062, 2.161, 10.974], [6.599, 3.22, 8.075], [0.977, 0.293, 7.989], [2.572, 4.368, 8.208], [7.684, 2.509, 11.92], [0.088, 10.285, 9.269], [0.706, 5.911, 11.441], [7.177, 9.121, 10.598], [10.41, 6.859, 5.386], [4.617, 9.456, 9.979], [3.802, 6.824, 6.562], [7.868, 2.324, 10.31], [9.294, 2.764, 6.451], [8.137, 4.81, 9.846], [5.089, 1.95, 6.179], [5.584, 8.428, 10.809], [3.034, 4.206, 9.721], [7.906, 3.385, 9.052], [7.76, 9.062, 13.975], [3.947, 0.714, 8.081], [7.64, 4.091, 12.276], [9.305, 6.053, 7.602], [0.047, 0.818, 10.541], [6.349, 5.993, 7.557], [10.03, 8.989, 12.485], [4.63, 1.866, 12.005], [7.565, 9.588, 9.051], [6.233, 4.165, 5.62], [1.397, 7.29, 11.928], [6.339, 5.727, 5.951], [6.504, 0.295, 8.825], [4.936, 0.381, 9.298], [0.831, 8.788, 11.597], [2.498, 0.951, 5.935], [7.126, 8.416, 8.032], [6.422, 2.822, 6.488], [9.533, 4.225, 5.726], [9.81, 5.386, 12.066], [5.63, 7.124, 9.838], [1.749, 4.738, 11.858], [4.645, 1.488, 10.437], [5.906, 7.376, 8.262], [2.315, 3.678, 20.079], [7.707, 1.498, 17.898], [7.544, 7.665, 19.828], [9.133, 7.164, 23.937], [5.72, 0.753, 20.308], [2.129, 8.419, 22.353], [5.273, 9.12, 15.029], [2.132, 0.444, 22.548], [3.882, 9.831, 22.836], [5.632, 8.419, 22.355], [9.01, 3.926, 20.047], [0.385, 6.015, 24.361], [3.882, 3.208, 24.308], [9.132, 5.692, 22.551], [0.382, 8.454, 24.31], [5.63, 3.168, 22.351], [7.378, 3.207, 24.307], [7.381, 8.457, 24.312], [3.883, 0.768, 24.361], [8.86, 0.151, 18.675], [2.165, 7.844, 18.995], [5.826, 2.839, 17.629], [3.882, 4.58, 22.836], [0.382, 9.829, 22.839], [0.401, 3.97, 20.708], [3.319, -0.018, 17.858], [0.383, 3.206, 24.306], [7.381, 0.767, 24.366], [2.132, 3.169, 22.352], [5.98, 0.192, 18.416], [0.307, 9.712, 20.7], [3.883, 6.017, 24.364], [3.993, 4.47, 20.798], [9.131, 8.419, 22.355], [5.634, 0.443, 22.547], [7.886, 6.885, 18.075], [0.181, 1.438, 15.822], [5.631, 5.694, 22.548], [4.281, 2.133, 19.736], [7.382, 9.83, 22.841], [7.616, 0.068, 16.222], [2.134, 7.164, 23.935], [5.619, 4.008, 19.522], [7.054, 2.311, 19.793], [4.994, 9.416, 16.946], [9.131, 0.443, 22.552], [2.79, 6.9, 14.467], [5.633, 1.915, 23.935], [9.696, 8.089, 18.502], [9.132, 1.915, 23.936], [5.632, 7.165, 23.937], [7.38, 6.018, 24.361], [4.07, 9.875, 20.637], [6.495, 4.245, 16.174], [5.018, 6.272, 19.368], [0.383, 0.767, 24.362], [2.133, 1.916, 23.935], [7.226, 4.76, 20.702], [5.36, 3.226, 14.792], [3.574, 6.152, 18.117], [7.381, 4.58, 22.836], [1.845, 2.304, 18.582], [0.383, 4.58, 22.836], [7.701, 2.577, 15.863], [7.285, 10.086, 20.81], [2.451, 9.486, 14.846], [8.97, 9.231, 20.04], [2.135, 5.694, 22.545], [0.48, 6.646, 18.157], [3.878, 8.458, 24.307], [9.131, 3.169, 22.353], [3.883, 2.03, 17.644], [4.039, 9.362, 13.506], [6.018, 7.016, 20.855], [1.849, 5.417, 19.095], [10.381, 4.099, 14.834], [3.171, 4.934, 14.983], [0.874, 7.74, 16.224], [9.935, 2.359, 14.121], [0.946, 1.498, 13.211], [2.052, 5.319, 16.58], [2.256, 9.781, 19.604], [3.827, 4.115, 18.278], [9.588, 5.981, 14.924], [7.544, 5.667, 15.075], [2.605, 2.611, 15.995], [9.648, 5.669, 16.882], [0.624, 3.074, 16.97], [6.234, 1.37, 14.727], [2.079, 0.963, 14.797], [8.553, 7.822, 16.076], [4.82, 0.911, 16.117], [6.207, 1.962, 12.339], [8.207, 8.51, 12.19], [6.959, 5.056, 17.996], [1.917, 10.007, 11.87], [6.283, 7.878, 17.221], [9.121, 9.604, 15.318], [5.188, 8.353, 12.314], [9.25, 2.871, 18.31], [9.493, 5.651, 19.235], [6.656, 7.724, 15.132]]}, "run_times": ["melt and quench of 2 cells with the learned potential PET-MAD, 64 runs (174 atoms): 2,159 to 5,844 s each on 4 vCPUs (AMD EPYC, Intel Xeon).", "r²SCAN relaxation, 128 runs (174 atoms): 508 to 2,954 s each on 16 vCPUs (AMD EPYC, Intel Xeon).", "HSE06 single point, 4 runs (174 atoms): 959 to 1,443 s each on 16 vCPUs (AMD EPYC)."]}